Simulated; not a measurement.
{"formula": "C36H22F10", "space_group": "P-1", "property": "orbital make-up of the electronic states", "method": {"name": "r²SCAN+rVV10, with Löwdin's projections of the states", "program": "our DFT code", "known_error": "In our tests on 61 crystals, our DFT code and VASP agreed within 0.05 eV on a centre and 1 point on a share nine times in ten, but another choice of orbitals often changes a share by 10 to 60% of itself, and typically moves a centre by 0.1 eV, or by 0.3 for an early metal's d and 0.7 for a metal's p."}, "notes": ["Our DFT code projects the states on free atoms' orbitals, made orthogonal by Löwdin's method, and our own script averages over energy, so counts and shares are approximate.", "A shell's centre is the mean energy of the middle 80% of its filled states, over all its element's atoms, and its marks are the means around their 10% and 90% points. Its count includes its share of the bonds, so a formally empty shell has one too.", "Energies are from the valence-band top, and states are counted down to −12 eV. A shell may have gaps between its marks, so its centre is a mean and needn't be a level. Weight in a distant band can pull a mark far out, and the centre too.", "The shares of the highest filled and the lowest empty state are means over any states that are degenerate with them. Those within 0.3 eV can differ, since a flatter band nearby can outweigh that state.", "The rest of the states lies in shells that aren't named, such as most elements' outer s, or in no orbital, as between the atoms."], "caution": "Some of these results are doubtful; see the notes after them.", "structure": {"cell": {"a": 5.911, "b": 8.269, "c": 13.903, "alpha": 82.63, "beta": 86.45, "gamma": 84.49}, "sites": [["C", "2i", 0.0045, 0.0106, 0.2777], ["C", "2i", 0.0158, 0.507, 0.2744], ["C", "2i", 0.0221, 0.3759, 0.1263], ["C", "2i", 0.0266, 0.8823, 0.1294], ["C", "2i", 0.1004, 0.0464, 0.3653], ["C", "2i", 0.1147, 0.5467, 0.3598], ["C", "2i", 0.122, 0.4046, 0.2089], ["C", "2i", 0.1234, 0.9109, 0.2131], ["C", "2i", 0.1933, 0.5515, 0.8946], ["C", "2i", 0.1916, 0.0483, 0.8923], ["C", "2i", 0.1995, 0.4189, 0.7511], ["C", "2i", 0.2148, 0.9203, 0.7455], ["C", "2i", 0.3035, 0.4465, 0.8331], ["C", "2i", 0.3119, 0.9496, 0.8293], ["C", "2i", 0.3053, 0.985, 0.3993], ["C", "2i", 0.3118, 0.4787, 0.3989], ["C", "2i", 0.3959, 0.0298, 0.4838], ["C", "2i", 0.3995, 0.532, 0.4813], ["H", "2i", -0.0036, 0.1323, 0.4065], ["H", "2i", 0.0185, 0.6432, 0.3951], ["H", "2i", 0.1211, 0.8053, 0.0804], ["H", "2i", 0.2665, 0.0708, 0.9579], ["H", "2i", 0.293, 0.8558, 0.2284], ["H", "2i", 0.3089, 0.8428, 0.6965], ["H", "2i", 0.2925, 0.1174, 0.5241], ["H", "2i", 0.3015, 0.6306, 0.5147], ["H", "2i", 0.4119, 0.3801, 0.3673], ["H", "2i", 0.4121, 0.8977, 0.3605], ["H", "2i", 0.4814, 0.8953, 0.8457], ["F", "2i", 0.1307, 0.276, 0.0673], ["F", "2i", 0.2929, 0.5836, 0.9722], ["F", "2i", 0.3085, 0.312, 0.6961], ["F", "2i", 0.3303, 0.3305, 0.2238], ["F", "2i", 0.507, 0.3709, 0.8542]], "relaxed_in": "r²SCAN+rVV10", "starting_structure": "a measured one from the Crystallography Open Database"}, "values": {"filled_shells": {"C 2p": {"electrons_per_atom": 2.6, "centre_eV": -5.56, "lower_mark_eV": -10.0, "upper_mark_eV": -1.6}, "H 1s": {"electrons_per_atom": 0.7, "centre_eV": -6.31, "lower_mark_eV": -10.2, "upper_mark_eV": -3.6}, "F 2p": {"electrons_per_atom": 5.0, "centre_eV": -7.24, "lower_mark_eV": -10.1, "upper_mark_eV": -4.5}}, "shares_within_0.3_eV_of_the_valence_band_top_percent": {"C 2p": 99, "the rest": 1}, "shares_within_0.3_eV_of_the_conduction_band_bottom_percent": {"C 2p": 93, "F 2p": 4, "the rest": 2}, "shares_of_the_highest_filled_state_percent": {"C 2p": 99, "the rest": 1}, "shares_of_the_lowest_empty_state_percent": {"C 2p": 93, "F 2p": 4, "the rest": 2}}, "ground_state": {"method": "r²SCAN+rVV10", "program": "our DFT code", "energy_above_hull_meV_per_atom": 292, "magnetic_order": "none"}, "notes_on_the_results": {"notes": ["What a shell has below the lowest energy that is counted, as in the 2s bands of N, O and F, is left out, so its count can be short. That limit may run through a band here, so the marks and centres of C 2p, H 1s and F 2p may depend on it.", "The remaining notes are on the crystal's structure and ground state.", "Its volume ends 6% smaller than in the measured structure from which it began. The calculation leaves out thermal and zero-point expansion.", "In our tests on crystals of molecules, so narrow a gap in r²SCAN+rVV10 was typically 25 to 40% narrower than HSE06's, which may itself be too narrow."]}, "run_times": {"this_property": ["Our DFT code, r²SCAN+rVV10 single point with density of states (68 atoms, 45 k-points, 280-point k-mesh for the density of states): 3.5 min on 16 vCPUs (Intel Xeon)."]}}